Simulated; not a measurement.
{"formula": "FeSb2O6", "space_group": "P4_2/mnm", "property": "electric field gradients and quadrupole couplings", "method": {"name": "r²SCAN+U (U = 2.5 eV on Fe)", "program": "dft", "known_error": "In our tests on 74 crystals, none a known magnet or with a U, 83 quadrupole couplings lay typically 10% from the measured ones, but small ones can be far off, and in four salts with nearly degenerate d orbitals Fe's Mössbauer splittings were mostly 1.6 to 3 times too large."}, "notes": ["The gradients are for atoms at rest. Vzz is the tensor's principal value of largest size. A coupling is the size of eQVzz/h, for the isotope's tabulated quadrupole moment Q (Stone, IAEA, INDC(NDS)-0833, 2021). A site's number counts its element's sites in the structure's order.", "Spin–orbit coupling is left out, which can move the gradients at and beside Sb. In our tests it moved some heavy elements' by next to nothing, and Bi's in Bi₂Se₃ by over half.", "The gradients are those of the magnetic state, whose order, uneven filling of the orbitals or slight distortion can give a site a gradient or an asymmetry that the structure's symmetry forbids. Where it makes a site's atoms differ, the largest is given. An NQR line leaves out the hyperfine field of that order, which would split it.", "The remaining notes are on the crystal's structure and ground state.", "r²SCAN+U can choose the wrong magnetic order, or give one to a crystal that really has none."], "caution": "Some of these results are doubtful; see the notes after them.", "structure": {"cell": {"a": 4.688, "c": 9.388}, "sites": [["Fe", "2a", 0, 0, 0], ["Sb", "4e", 0, 0, 0.3322], ["O", "4f", 0.312, 0.312, 0], ["O", "8j", 0.2999, 0.2999, 0.3254]], "relaxed_in": "r²SCAN+U (U = 2.5 eV on Fe)", "starting_structure": "a calculated one from the Materials Project"}, "values": {"sites": {"Fe": {"Vzz_1e21_V_per_m2": 17.7, "asymmetry": 0.1}, "Sb": {"Vzz_1e21_V_per_m2": 3.18, "asymmetry": 0.95, "Vzz_axis": "at right angles to c", "isotope": "121Sb", "quadrupole_coupling_size_MHz": 41.7, "highest_NQR_line_MHz": 11.1}, "O1": {"Vzz_1e21_V_per_m2": -10.9, "asymmetry": 0.79, "isotope": "17O", "quadrupole_coupling_size_MHz": 6.74, "highest_NQR_line_MHz": 1.85}, "O2": {"Vzz_1e21_V_per_m2": 11.5, "asymmetry": 0.91, "isotope": "17O", "quadrupole_coupling_size_MHz": 7.11, "highest_NQR_line_MHz": 1.91}}}, "ground_state": {"method": "r²SCAN+U", "program": "dft", "energy_above_hull_meV_per_atom": 0, "magnetic_order": "antiferromagnetic", "kind_of_order_is_decided_in_this_method": false}, "notes_on_the_results": {"notes": ["By Löwdin's projections, Sb's p orbital along the axis of Vzz holds 0.57 electrons, and the two across it 0.58 each on average. These counts move charge from anions to cations, so they compare only between sites with like neighbours, and to about 0.03 electron. In our tests an imbalance of under 0.2 electron followed the gradient poorly.", "At Fe, O1 and O2, a coarser mesh of k-points may change the gradient by up to a quarter, or by 0.04 × 10²¹ V/m² where it is small.", "Where the asymmetry is near 1, Vzz's sign and axis say little.", "The remaining notes are on the crystal's structure and ground state.", "The magnetic order is undecided, since the lowest states are too close to rank with confidence.", "The electrons with a U may settle in several states, and this is the lowest that a search found in this cell.", "The crystal comes out as a metal with its U, which suits insulators: a U favours moments, and an order of charges or orbitals that would open a gap can be missed."]}, "run_times": {"this_property": ["r²SCAN+U single point with electric field gradients, 2 runs (36 atoms, spin-polarised): 48 s (160 k-points) and 66 s (270 k-points) on 16 vCPUs (AMD EPYC).", "r²SCAN+U single point (36 atoms, 216 k-points, spin-polarised): 1.7 min on 16 vCPUs (AMD EPYC).", "Together these used 58 vCPU-minutes."]}}